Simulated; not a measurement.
{"material": "amorphous SiO₂/largely crystalline HfO₂ with an oxide layer of 50% Yb and 50% Zr, at 3.6×10¹⁴ cations/cm²", "family": "thinner and thicker dipole layers between amorphous silica and largely crystalline hafnia", "design": {"dopant": "Zr", "codopant": "Yb", "share": 50, "cations": 4}, "added_cations_1e14_per_cm2": {"Yb": 1.81, "Zr": 1.81}, "method": "Learned potentials made this structure. NEP89 quenched the two films, and PET-MAD relaxed them, and then, with every mass set to 25 u, melted the middle of the stack at 5000 K, held it at 3200 K for 4.5 ps, cooled it to 1400 K in 9 ps and then to 100 K, and relaxed it. r²SCAN in VASP at 420 eV (PAW, Γ point, dipole correction) then relaxed it for up to 12 steps, towards 0.12 eV/Å. Atoms tagged 0 stayed where the potentials put them, and those tagged 2 moved as one body. A threshold shift is the vacuum step of a blank, which is the same stack with a layer of HfO₂, less this stack's. The learned potential is poor for open 4f shells, so it melted Lu in place of Yb, and only the DFT relaxation tells the two apart. There Yb is trivalent, with its 4f electrons held in the core, so their levels are left out of the gap. Our DFT code has no PAW file of Eu, Gd or Yb with 4f in the core, so VASP calculated these cells. The undoped ones are our DFT code's. The blank's layer has as many cations as this one. What HSE06 adds to the blank is taken from a blank with eight. No cell was tested for whether bonds still join the silica to the hafnia.", "check_against_measurements": "At this dose the method failed its check. With La, Al and Y, mean shifts from the blank were 0.165 V off, where predicting no shift gives 0.166, though the three came out in the measured order. From the stack with no layer, which wasn't the check's zero, they were 0.05 V off. The measured values were interpolated or scaled from other doses, and the other elements and quantities are unchecked at this one. No measured shift was compared for Yb. No measured shift was compared for Zr.", "limits": "There is no silicon channel, gate metal or fixed charge, and the layer was put at the interface by hand. The potentials have no explicit long-range electrostatics. PET-MAD's energies favour large dipoles more than r²SCAN's do, so it probably exaggerates differences between layers. The slab's free faces can set its gap. The melt's height is fixed by an assumed volume for each oxide, which the added thickness mostly repeats.", "note": "This is one small glass. Its step scatters from glass to glass by 0.6 to 1.2 V, depending on the layer, so only the mean of many is a prediction. A state's shares are of its weight inside VASP's PAW spheres, and another division would give other shares.", "zero_of_the_shifts": "The blank only adds HfO₂ to HfO₂, which should shift nothing, yet its vacuum step lies 0.21 ± 0.05 V from that of the stack with no layer, for an unknown cause. So the zero of these shifts is unsure by about that much, and those from the blank were mostly more negative than the measured ones. This layer's mean shift is negative from the blank and positive from the stack with no layer, so the calculation doesn't show which way it moves a threshold.", "threshold_shift_of_all_cells_V": {"mean": -0.121, "standard_error": 0.069, "cells": 128, "mean_from_the_stack_with_no_layer": 0.092}, "r2SCAN": {"vacuum_step_hafnia_less_silica_eV": -0.746, "slab_gap_eV": 3.725, "highest_filled_state_shares": {"O": 0.92, "Si": 0.0, "Hf": 0.08, "Zr": 0.0, "Yb": 0.0}, "lowest_empty_state_shares": {"O": 0.62, "Si": 0.28, "Hf": 0.0, "Zr": 0.01, "Yb": 0.08}, "threshold_shift_V": -0.96, "largest_force_left_eV_per_angstrom": 0.191, "dopants": {"Yb": {"effective_coordination_number": 4.37, "oxygen_bond_angstrom": 2.148, "share_of_its_oxygens_on_Si": 0.89, "share_of_its_oxygens_on_Hf": 0.11}, "Zr": {"effective_coordination_number": 4.95, "oxygen_bond_angstrom": 2.066, "share_of_its_oxygens_on_Si": 0.22, "share_of_its_oxygens_on_Hf": 0.78}}, "Si_O_Si_bridges": 40, "oxygens_on_one_Si": 15, "O_O_bonds": 0}, "structure_from_the_learned_potentials": {"cell_angstrom": [10.5, 10.5, 28.0], "elements": "O O O O O Si Si O Si Si Si Si O O O O O O Si O O O Si O Si Si O Si Si O O O O O O Si O O O O Si O O O O Si Si Si O O O Si Si Si O O O O O O O Si O O O Si O O Si Si O O Hf Hf O Hf Hf O Hf O O O O O Hf O O O O Hf O O Hf Hf Hf Hf Hf O Hf O O Hf Hf O O O O O O O O Hf O O Hf O Hf O O O O O Hf O O Hf O O O O O Hf O O O O Hf O Hf O O O Hf O Zr O Yb O O O O O Yb Zr O", "tags": "11100010101011010011110001001100010111001110101101010011110111000111000021212112221112111112212111112221211122222222222121111112212221112112122211111111111", "positions_angstrom": [[7.705, 0.297, 10.376], [1.481, 7.541, 10.038], [10.494, 7.142, 13.304], [3.056, 2.138, 5.318], [9.836, 2.84, 7.61], [6.588, 8.017, 8.567], [9.351, 7.326, 12.207], [6.633, 6.939, 7.363], [2.858, 8.168, 9.428], [5.746, 5.693, 6.875], [4.425, 3.003, 15.683], [9.728, 3.36, 6.056], [8.814, 8.876, 12.352], [5.607, 7.693, 12.398], [7.892, 8.933, 8.412], [0.74, 2.421, 12.097], [4.562, 0.267, 6.485], [6.863, 2.815, 7.55], [6.543, 6.667, 11.504], [1.065, 4.652, 10.706], [5.906, 2.909, 15.071], [6.696, 7.437, 10.064], [1.737, 2.535, 6.151], [1.404, 1.349, 7.227], [3.181, 6.99, 6.73], [0.648, 6.112, 10.071], [0.522, 5.616, 8.559], [4.098, 9.515, 7.351], [9.155, 9.876, 13.65], [3.108, 8.465, 13.18], [2.936, 9.624, 8.503], [5.341, 8.984, 8.241], [10.031, 4.957, 6.181], [9.361, 9.025, 15.018], [1.696, 6.51, 6.329], [0.257, 3.181, 10.766], [3.829, 8.068, 10.712], [3.583, 3.764, 14.504], [3.284, 7.019, 8.365], [5.412, 4.876, 8.236], [3.289, 9.982, 13.803], [0.559, 1.99, 9.645], [6.119, 5.162, 11.37], [1.871, 3.975, 6.92], [3.79, 3.403, 11.946], [6.883, 3.196, 5.956], [3.149, 4.424, 13.057], [1.104, 1.344, 13.241], [3.531, 8.483, 6.229], [1.558, 4.609, 13.323], [0.426, 2.668, 5.195], [3.959, 7.487, 12.251], [5.512, 3.273, 8.35], [0.095, 1.511, 8.183], [9.81, 6.723, 10.769], [7.955, 6.462, 12.382], [3.633, 5.944, 12.611], [7.216, 1.472, 16.823], [6.562, 4.777, 5.826], [4.648, 0.876, 11.204], [6.37, 2.365, 12.317], [8.333, 10.294, 9.073], [9.449, 0.382, 8.085], [4.343, 6.039, 6.15], [8.344, 2.953, 5.348], [4.977, 2.43, 11.366], [5.497, 2.918, 9.891], [2.5, 0.612, 12.916], [0.892, 5.282, 7.021], [4.426, 1.811, 6.108], [4.299, 2.592, 7.532], [5.72, 2.302, 5.26], [7.449, 1.779, 22.375], [0.437, 2.972, 18.658], [2.196, 0.636, 22.794], [9.058, 5.302, 17.252], [3.948, 1.786, 22.374], [4.061, 9.493, 17.231], [5.799, 5.446, 17.66], [2.193, 5.89, 22.802], [0.446, 3.039, 20.795], [9.196, 8.329, 22.743], [5.678, 9.448, 19.133], [5.663, 6.953, 19.068], [2.362, 0.095, 16.971], [5.701, 0.636, 22.797], [1.13, 2.204, 14.616], [1.604, 6.058, 15.69], [0.268, 4.037, 16.844], [5.638, 0.333, 17.475], [9.198, 4.302, 19.072], [0.444, 5.565, 20.987], [3.944, 7.04, 22.372], [0.569, 8.328, 18.696], [9.197, 9.697, 21.265], [7.356, 2.762, 18.657], [7.289, 8.211, 18.708], [4.865, 10.277, 13.875], [0.3, 4.005, 14.69], [2.133, 6.984, 18.577], [9.194, 5.888, 22.805], [0.446, 1.782, 22.375], [5.698, 9.7, 21.269], [9.42, 1.364, 15.699], [5.696, 5.892, 22.801], [2.253, 9.508, 19.058], [7.409, 4.108, 17.026], [1.95, 4.313, 18.996], [7.449, 0.314, 20.977], [5.696, 3.078, 22.749], [9.197, 3.074, 22.757], [2.195, 9.703, 21.265], [2.193, 8.331, 22.738], [0.445, 8.291, 20.785], [7.447, 7.036, 22.374], [0.445, 0.318, 20.979], [9.196, 4.446, 21.282], [7.456, 3.037, 20.796], [5.692, 8.332, 22.744], [4.138, 6.59, 17.175], [3.947, 8.292, 20.786], [4.072, 1.517, 16.366], [2.505, 5.38, 17.33], [10.151, 7.039, 17.426], [9.166, 9.186, 19.077], [0.078, 7.327, 15.29], [9.447, 5.704, 15.277], [7.451, 8.286, 20.787], [3.945, 5.564, 20.989], [10.44, 0.217, 13.227], [3.95, 0.318, 20.981], [5.696, 4.452, 21.279], [2.198, 3.077, 22.749], [7.817, 0.346, 13.725], [9.19, 1.652, 18.579], [4.232, 4.117, 16.903], [0.444, 7.038, 22.371], [5.961, 4.274, 19.178], [3.949, 8.064, 18.673], [9.195, 0.631, 22.795], [7.303, 9.532, 17.178], [7.448, 5.564, 20.988], [2.193, 4.45, 21.278], [3.948, 3.039, 20.792], [9.09, 0.158, 17.153], [9.2, 3.535, 10.76], [6.18, 10.494, 12.234], [7.507, 6.638, 17.43], [1.517, 1.619, 17.849], [2.356, 9.91, 15.135], [8.902, 3.485, 13.934], [0.499, 9.606, 17.113], [7.744, 4.008, 12.08], [7.721, 2.088, 14.874], [5.816, 1.568, 18.925]]}, "structure_after_r2SCAN": {"cell_angstrom": [10.5, 10.5, 28.0], "elements": "O O O O O Si Si O Si Si Si Si O O O O O O Si O O O Si O Si Si O Si Si O O O O O O Si O O O O Si O O O O Si Si Si O O O Si Si Si O O O O O O O Si O O O Si O O Si Si O O Hf Hf O Hf Hf O Hf O O O O O Hf O O O O Hf O O Hf Hf Hf Hf Hf O Hf O O Hf Hf O O O O O O O O Hf O O Hf O Hf O O O O O Hf O O Hf O O O O O Hf O O O O Hf O Hf O O O Hf O Zr O Yb O O O O O Yb Zr O", "tags": "11100010101011010011110001001100010111001110101101010011110111000111000021212112221112111112212111112221211122222222222121111112212221112112122211111111111", "positions_angstrom": [[7.756, 0.308, 10.373], [1.452, 7.58, 10.003], [10.628, 7.197, 13.087], [3.056, 2.138, 5.318], [9.836, 2.84, 7.61], [6.588, 8.017, 8.567], [9.373, 7.354, 12.126], [6.633, 6.939, 7.363], [2.856, 8.176, 9.433], [5.746, 5.693, 6.875], [4.742, 3.327, 15.689], [9.728, 3.36, 6.056], [8.822, 8.902, 12.328], [5.604, 7.634, 12.409], [7.892, 8.933, 8.412], [0.974, 2.455, 12.021], [4.562, 0.267, 6.485], [6.863, 2.815, 7.55], [6.555, 6.67, 11.494], [1.114, 4.721, 10.729], [6.179, 3.301, 14.963], [6.698, 7.473, 10.074], [1.737, 2.535, 6.151], [1.404, 1.349, 7.227], [3.181, 6.99, 6.73], [0.636, 6.148, 10.054], [0.522, 5.616, 8.559], [4.098, 9.515, 7.351], [9.315, 9.916, 13.568], [3.183, 8.403, 13.281], [2.936, 9.624, 8.503], [5.341, 8.984, 8.241], [10.031, 4.957, 6.181], [9.754, 9.129, 14.908], [1.696, 6.51, 6.329], [0.366, 3.21, 10.743], [3.798, 8.054, 10.737], [3.724, 3.928, 14.582], [3.284, 7.019, 8.365], [5.412, 4.876, 8.236], [3.442, 9.955, 13.777], [0.613, 2.006, 9.619], [6.15, 5.167, 11.315], [1.871, 3.975, 6.92], [3.846, 3.35, 12.055], [6.883, 3.196, 5.956], [3.16, 4.42, 13.123], [1.302, 1.286, 13.087], [3.531, 8.483, 6.229], [1.582, 4.549, 13.505], [0.426, 2.668, 5.195], [3.96, 7.45, 12.265], [5.512, 3.273, 8.35], [0.095, 1.511, 8.183], [9.746, 6.755, 10.655], [7.983, 6.488, 12.358], [3.587, 5.912, 12.563], [7.522, 1.828, 16.738], [6.562, 4.777, 5.826], [4.779, 0.86, 11.203], [6.468, 2.37, 12.305], [8.354, 10.281, 9.069], [9.449, 0.382, 8.085], [4.343, 6.039, 6.15], [8.344, 2.953, 5.348], [5.033, 2.425, 11.392], [5.494, 2.934, 9.899], [2.602, 0.413, 12.749], [0.892, 5.282, 7.021], [4.426, 1.811, 6.108], [4.299, 2.592, 7.532], [5.72, 2.302, 5.26], [7.87, 2.133, 22.282], [0.878, 3.334, 18.596], [2.617, 0.99, 22.701], [9.478, 5.625, 17.181], [4.369, 2.14, 22.282], [4.47, 9.855, 17.196], [6.237, 5.812, 17.602], [2.614, 6.243, 22.709], [0.866, 3.393, 20.703], [9.617, 8.683, 22.651], [6.098, 9.789, 19.075], [6.089, 7.319, 18.991], [2.75, 0.425, 16.934], [6.122, 0.989, 22.705], [1.459, 2.064, 14.492], [2.127, 6.576, 15.638], [0.595, 4.221, 16.75], [6.022, 0.678, 17.496], [9.632, 4.652, 19.001], [0.864, 5.918, 20.895], [4.364, 7.393, 22.279], [0.955, 8.676, 18.574], [9.617, 10.051, 21.173], [7.75, 3.135, 18.6], [7.709, 8.564, 18.634], [5.013, 10.26, 13.784], [0.31, 3.688, 14.754], [2.557, 7.372, 18.486], [9.614, 6.241, 22.712], [0.866, 2.136, 22.282], [6.118, 10.054, 21.176], [9.706, 1.926, 15.621], [6.116, 6.245, 22.709], [2.637, 9.861, 18.954], [7.805, 4.464, 16.99], [2.334, 4.703, 18.875], [7.869, 0.668, 20.884], [6.116, 3.432, 22.656], [9.618, 3.428, 22.665], [2.616, 10.057, 21.173], [2.614, 8.684, 22.645], [0.866, 8.644, 20.692], [7.867, 7.39, 22.281], [0.866, 0.671, 20.887], [9.616, 4.8, 21.19], [7.876, 3.391, 20.703], [6.113, 8.686, 22.651], [4.585, 6.959, 17.118], [4.368, 8.645, 20.693], [4.468, 1.836, 16.375], [2.943, 5.8, 17.226], [10.595, 7.346, 17.284], [9.571, 9.535, 18.997], [0.45, 7.396, 15.05], [9.858, 5.774, 15.211], [7.872, 8.64, 20.695], [4.366, 5.918, 20.896], [10.508, 0.306, 12.995], [4.37, 0.671, 20.889], [6.117, 4.806, 21.187], [2.619, 3.431, 22.657], [7.987, 0.384, 13.781], [9.58, 2.021, 18.489], [4.651, 4.495, 16.851], [0.865, 7.392, 22.279], [6.372, 4.633, 19.11], [4.364, 8.409, 18.603], [9.616, 0.985, 22.703], [7.723, 9.923, 17.139], [7.869, 5.917, 20.895], [2.614, 4.804, 21.186], [4.369, 3.393, 20.7], [9.49, 0.566, 17.105], [9.303, 3.528, 10.735], [6.355, 10.529, 12.214], [7.957, 6.983, 17.403], [1.955, 1.989, 17.781], [2.646, 10.045, 15.177], [8.978, 3.576, 13.759], [0.823, 10.08, 17.112], [7.803, 4.042, 11.979], [7.839, 2.237, 14.75], [6.254, 1.918, 18.922]]}, "run_times": ["melt and quench of 2 cells with the learned potential PET-MAD, 64 runs (155 atoms): 2,494 to 3,785 s each on 4 vCPUs (AMD EPYC, Intel Xeon).", "r²SCAN relaxation in VASP, 128 runs (155 atoms): 905 to 5,719 s each on 16 vCPUs (AMD EPYC, Intel Xeon).", "HSE06 single point in VASP, 4 runs (155 atoms): 1,157 to 1,692 s each on 16 vCPUs (AMD EPYC, Intel Xeon)."]}